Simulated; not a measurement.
{"formula": "Mg5AgAu2", "space_group": "Pbam", "property": "optical response and colour of a metal", "method": {"name": "r²SCAN", "program": "dft", "known_error": "In our tests on 21 metals, its reflectance near 633 nm missed the measured one by 4 percentage points in the median, but by 19 to 28 in copper, TiN and AuAl₂, and in an earlier test by 38 in VN."}, "notes": ["The spectrum is that of independent particles, without local fields or spin–orbit coupling. The free electrons' damping isn't calculated, but taken as 0.1 eV. The transitions between bands are smeared by 0.1 eV, and their lifetimes, which would smooth peaks and dips, are left out.", "A reflectance is a flat surface's at normal incidence, and the colour is that of its mirror reflection in daylight. They and ε are means over polarisations. The film is free-standing and has that mean ε, and the sunlight is AM1.5G. The sphere is far smaller than the wavelength, and a value for a range is a mean over photon energy.", "r²SCAN puts the filled d bands of Au too high, so any transitions from them begin too low, in a true metal by some tenths of an eV.", "The lowest plasmon is taken as the first energy at which ε₁ rises through zero with an ε₂ under 2, or under 5 if that zero is sharp. The strongest peak of energy loss can lie far higher. Over 8 eV ε₁ often grazes zero, so the plasmon can be many eV wide, and another zero could have counted. Its energy hasn't been tested against measurement."], "values": {"unscreened_plasma_energy_of_free_electrons_eV": 6.66, "least_unscreened_plasma_energy_over_polarisations_eV": 6.22, "polarisation_of_plasmon_and_onset": "along c", "lowest_plasmon_eV": 9.04, "interband_onset_eV": null, "reflectance_percent": {"450 nm": 77, "550 nm": 79, "633 nm": 84, "650 nm": 85}, "permittivity_at_633_nm": {"ε1": -22, "ε2": 10}, "interband_ε2": {"0.5 eV": 130, "0.75 eV": 83, "1 eV": 49, "1.25 eV": 29, "1.5 eV": 15, "2 eV": 9.2, "3 eV": 5.0, "5 eV": 2.6}, "plasmonic_quality_−ε1/ε2_at_633_nm": 2.1, "colour_CIELAB": {"L*": 92, "a*": 3, "b*": 2, "C*": 4}, "sunlight_absorbed_by_an_opaque_piece_percent": 16, "daylight_through_a_10_nm_film_percent": 30, "width_of_hyperbolic_range_eV": 0.0, "absorption_of_a_small_sphere_in_water_um2_per_um3": {"400 to 700 nm": 13, "700 to 1350 nm": 1.5}, "mean_interband_ε2_from_800_to_2500_nm": 56}, "structure": {"cell": {"a": 5.832, "b": 11.327, "c": 4.468}, "sites": [["Mg", "2a", 0, 0, 0], ["Mg", "4g", 0.1072, 0.2634, 0], ["Mg", "4h", 0.1788, 0.6129, 0.5], ["Ag", "2c", 0, 0.5, 0], ["Au", "4h", 0.1607, 0.8648, 0.5]], "relaxed_in": "r²SCAN", "starting_structure": "a calculated one from the Alexandria database"}, "ground_state": {"method": "r²SCAN", "program": "dft", "energy_above_hull_meV_per_atom": 45, "magnetic_order": "none"}, "notes_on_the_results": {"notes": ["The free electrons' plasma energy is 6.66 eV (6.2 along a, 6.6 along b and 7.1 along c). The plasmon is given for light polarised along c, where the crystal conducts best. With the transitions between bands, the lowest plasmon lies at 9.04 eV, where that polarisation's ε₁ rises through zero and ε₂, with the free electrons' part, is 1.2.", "For light polarised along c, the ε₂ of the transitions between bands is already over 1 at 0.3 eV, the lowest energy that is looked at, so no onset is given. A clear window, in which it stays under 1 just above the plasmon, is looked for only where the plasmon lies under 5 eV.", "At 633 nm, depending on the polarisation, it reflects 85% along a, 86% along b and 83% along c, a contrast of 3 points.", "Between 0.5 and 5 eV, a small sphere of it in water absorbs with its most prominent peak at 4.49 eV, where its cross-section for each volume is 205 μm² per μm³ and ε is −3.6 + 2.3i for the polarisation that absorbs most. The sphere's plasmon needs ε₁ near −3.5 and a small ε₂."]}, "run_times": {"this_property": ["r²SCAN single point with independent-particle optics (16 atoms, 210 k-points, 105-point k-mesh for the optics, 196 bands, k·p interpolation between the k-points): 2.7 min on 4 vCPUs (AMD EPYC)."]}}